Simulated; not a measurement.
{"series": "Ca on Zn's site in different crystals, at a charge of 0, as a scatterer of heat", "what_changes": "the host, in order of its own conductivity", "about": "These values are gathered from the members' own records, and the series may have further members that aren't given here. A pair of members is compared in the methods that have both. The methods disagree on it if two put it in opposite orders, each by more than any stated margin, and it's otherwise too close to tell if one is within that margin. Signs are counted likewise. A percentage is null where the mean size is within the margin. Agreement between methods doesn't show that they're right.", "quantities": [{"quantity": "the thermal resistivity that 1e20 defects per cm³ add at 300 K, in m K/kW", "methods_and_checks": ["Each value is from VASP's force constants in that method, our T-matrix for one defect, and phono3py's Boltzmann equation, with our own sum over the three lowest branches. HSE06 and PBEsol take part of their force constants from r²SCAN, so the three aren't independent. Scattering by free carriers is left out, and for dopants that give them the measured added resistivity is typically four times r²SCAN's. For other impurities r²SCAN's is typically off by a factor of 1.6, either way. Both missed our pass mark of 1.5. Defects nearly always lower the conductivity, so the tally of signs says little here."], "members": [{"member": "ordered InGaZnO4", "r²SCAN": 4.7, "HSE06": 3.89, "PBEsol": 4.41}, {"member": "ZnO", "r²SCAN": 6.38, "HSE06": 4.64, "PBEsol": 5.46}], "agreement": {"all methods": {"on_each_member's_sign": {"agree": 2, "disagree": 0}, "on_each_pair's_order": {"agree": 1, "disagree": 0}}, "HSE06 against r²SCAN": {"on_each_member's_sign": {"agree": 2, "disagree": 0}, "on_each_pair's_order": {"agree": 1, "disagree": 0}, "mean_difference": -1.28, "mean_absolute_difference_as_percent_of_the_mean_size": 23.0, "mean_absolute_difference_in_changes_between_members_as_percent_of_their_mean_size": 55.4}, "PBEsol against r²SCAN": {"on_each_member's_sign": {"agree": 2, "disagree": 0}, "on_each_pair's_order": {"agree": 1, "disagree": 0}, "mean_difference": -0.605, "mean_absolute_difference_as_percent_of_the_mean_size": 10.9, "mean_absolute_difference_in_changes_between_members_as_percent_of_their_mean_size": 37.5}}}, {"quantity": "the fall in the conductivity, as a mean over directions, at 300 K with 1e20 defects per cm³, in per cent", "methods_and_checks": ["Each value is from VASP's force constants in that method, our T-matrix for one defect, and phono3py's Boltzmann equation, with our own sum over the three lowest branches. HSE06 and PBEsol take part of their force constants from r²SCAN, so the three aren't independent. Scattering by free carriers is left out, and for dopants that give them the measured added resistivity is typically four times r²SCAN's. For other impurities r²SCAN's is typically off by a factor of 1.6, either way. Both missed our pass mark of 1.5. Defects nearly always lower the conductivity, so the tally of signs says little here."], "members": [{"member": "ordered InGaZnO4", "r²SCAN": 10.4, "HSE06": 9.0, "PBEsol": 9.3}, {"member": "ZnO", "r²SCAN": 22.5, "HSE06": 19.3, "PBEsol": 19.4}], "agreement": {"margin": 1.0, "all methods": {"on_each_member's_sign": {"agree": 2, "disagree": 0}, "on_each_pair's_order": {"agree": 1, "disagree": 0}}, "HSE06 against r²SCAN": {"on_each_member's_sign": {"agree": 2, "disagree": 0}, "on_each_pair's_order": {"agree": 1, "disagree": 0}, "mean_difference": -2.3, "mean_absolute_difference_as_percent_of_the_mean_size": 14.0, "mean_absolute_difference_in_changes_between_members_as_percent_of_their_mean_size": 14.9}, "PBEsol against r²SCAN": {"on_each_member's_sign": {"agree": 2, "disagree": 0}, "on_each_pair's_order": {"agree": 1, "disagree": 0}, "mean_difference": -2.1, "mean_absolute_difference_as_percent_of_the_mean_size": 12.8, "mean_absolute_difference_in_changes_between_members_as_percent_of_their_mean_size": 16.5}}}, {"quantity": "the guest's mean stiffness against being moved alone, as a change in per cent from that of the atom that it replaces", "methods_and_checks": ["Each value is from VASP's force constants in that method, our T-matrix for one defect, and phono3py's Boltzmann equation, with our own sum over the three lowest branches. HSE06 and PBEsol take part of their force constants from r²SCAN, so the three aren't independent. Scattering by free carriers is left out, and for dopants that give them the measured added resistivity is typically four times r²SCAN's. For other impurities r²SCAN's is typically off by a factor of 1.6, either way. Both missed our pass mark of 1.5."], "members": [{"member": "ordered InGaZnO4", "r²SCAN": 25.0, "HSE06": 23.0, "PBEsol": 23.0}, {"member": "ZnO", "r²SCAN": 10.0, "HSE06": 11.0, "PBEsol": 11.0}], "agreement": {"margin": 2.0, "all methods": {"on_each_member's_sign": {"agree": 2, "disagree": 0}, "on_each_pair's_order": {"agree": 1, "disagree": 0}}, "HSE06 against r²SCAN": {"on_each_member's_sign": {"agree": 2, "disagree": 0}, "on_each_pair's_order": {"agree": 1, "disagree": 0}, "mean_difference": -0.5, "mean_absolute_difference_as_percent_of_the_mean_size": 8.6, "mean_absolute_difference_in_changes_between_members_as_percent_of_their_mean_size": 20.0}, "PBEsol against r²SCAN": {"on_each_member's_sign": {"agree": 2, "disagree": 0}, "on_each_pair's_order": {"agree": 1, "disagree": 0}, "mean_difference": -0.5, "mean_absolute_difference_as_percent_of_the_mean_size": 8.6, "mean_absolute_difference_in_changes_between_members_as_percent_of_their_mean_size": 20.0}}}]}